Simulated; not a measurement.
{"material": "amorphous TiO₂", "defect": "Ni in place of Ti", "method": "These results are calculated by density functional theory, in the hybrid HSE06 unless a key names another functional. The film is modelled by 6 periodic cells, with no surface, which were chosen from 8 for a low energy and a wide gap. First the learned potential PET-MAD-S 1.6 quenched them from the melt at about 50 K/ps, with springs to keep hot anions from pairing. r²SCAN then aged each by keeping whichever of over 100 local disturbances lowered it, and r²SCAN+rVV10 relaxed it to zero stress. Plain r²SCAN then relaxed its atoms once more. Each site is a random Ti atom of a cell. The film only relaxes about the defect, and isn't melted or annealed with it, so an impurity that was there during growth may be bonded otherwise. Our plane-wave PAW DFT code relaxed each charge at fixed volume and spin, first in r²SCAN (500 eV) from distorted starts and from the neighbouring charges' structures, and then in HSE06 (450 eV) from the best of those, at Γ. Spin–orbit coupling and zero-point motion are left out. Charged cells have Kumagai and Oba's correction, and vertical levels that of Gake et al., both in our own code, with the film's dielectric constants from perturbation theory in r²SCAN, at Γ in one to three of its cells.", "known_error": "In our tests, mostly on vacancies, H and main-group guests in oxides and nitrides, a site's thermodynamic level in HSE06 moved by 0.05 eV in VASP at the same structures (root mean square), by 0.2 in a cell four times as large, and by 0.2 with 60% more starts, which moved a mean of six sites by 0.1. Most hardly moved, and a few by 1 eV or more. Those starts moved HSE06's vertical levels by 0.4 eV, and formation energies in both HSE06 and r²SCAN by 0.2, apart from two sites in Si₃N₄. Where we compared them, HSE06's gaps of such cells lay from about 1.5 eV under measured ones (SiO₂ and AlN) to about 1 over (Nb₂O₅), so whether a level near an edge is in a real film's gap isn't settled.", "check_against_measurements": "In HSE06, eleven vertical levels in amorphous oxides were 0.9 eV from measured absorption, photoemission and detrapping energies (root mean square), which misses our bar of 0.6, though an absorption also has the attraction that these leave out. The error in a change was 1.2 eV, against 2.1 for predicting none. HSE06's thermodynamic levels in two silicate glasses failed against redox potentials in melts: under 80% of pairs were in order, and changes were worse than predicting none. A melt compensates each charge and these cells don't, and the errors follow the defect's charge, by about 1 eV for each unit.", "definitions": "A level is the Fermi level at which two relaxed charges are equal in energy, whatever barrier lies between them. A vertical level keeps the atoms of its first charge, and has no attraction between electron and hole. Each method's edges are its own highest filled and lowest empty levels of the same cell with nothing added. They can be tail states, and they and the film's own traps can lie on the miscoordinated atoms that a fast quench leaves. U is the level at which a charge gains an electron less that at which it loses one. It is given only at sites where every carrier is on or beside the defect, and the spin on the Ni changes in both steps with no bond between anions made or broken, so its mean needn't be the difference of the mean levels. A carrier counts as spread if under about half of it lies in a sphere of 15 atoms' volume. So small a cell can't hold a shallow, hydrogen-like state. A state with no unpaired electron is spin-restricted. Each method has its own state of each charge, which is the lowest that it found, except that one with a spread carrier has to be 0.7 eV lower to count, and one with a carrier trapped elsewhere 0.5 eV. Charges that weren't tried can be lower, as the film itself can trap further carriers. A bond is any contact within 0.45 Å of the covalent radii's sum that no third atom bridges at over 80°. Formation energies have the Fermi level at the method's own valence edge, and exchange atoms with fcc Ni and ω-Ti. They leave out what the glass itself gained, where undoing the defect shows a gain. If the Ni held all the change, its formal valence would be the charge plus 4. An atom's spin or share is that in its Voronoi cell.", "charges_tried": ["+1", "0", "−1", "−2", "−3"], "site": "5 of 6", "place_angstrom": [2.43, 2.4, 7.66], "bonds_of_the_Ti_that_was_there_in_r2scan": "O at 1.80, O at 1.83, O at 1.91, O at 1.95, O at 2.05 Å", "the_host_cells_atoms_by_number_of_bonds_in_r2scan": {"O": {"2": 16, "3": 49, "4": 7}, "Ti": {"5": 12, "6": 21, "7": 3}}, "structure_before_relaxing_made_from_the_r2scan_host": {"lattice_angstrom": [[10.598, 0.088, -0.123], [0.089, 10.547, -0.091], [-0.128, -0.089, 11.126]], "positions_angstrom": {"O1": [3.13, 9.48, 5.54], "O2": [3.75, 8.34, 9.42], "O3": [0.63, 1.91, 8.08], "O4": [7.34, 2.26, 3.4], "O5": [7.53, 2.37, 9.15], "O6": [6.27, 10.16, 5.37], "O7": [8.81, 9.53, 0.02], "O8": [8.12, 7.13, 4.63], "O9": [8.92, 0.26, 5.01], "O10": [9.63, 1.46, 10.42], "O11": [5.44, 4.07, 9.72], "O12": [1.95, 5.38, 2.14], "O13": [6.67, 7.08, 6.96], "O14": [5.39, 8.2, 3.67], "O15": [3.64, 4.04, 0.66], "O16": [0.79, 0.66, 3.8], "O17": [9.02, 5.43, 6.49], "O18": [6.1, 1.52, 6.97], "O19": [10.34, 7.64, 5.94], "O20": [7.91, 5.31, 10.35], "O21": [2.17, 3.1, 3.22], "O22": [5.11, 6.12, 11.08], "O23": [2.23, 6.89, 5.01], "O24": [5.13, 3.42, 3.04], "O25": [3.52, 4.98, 4.67], "O26": [7.21, 5.79, 2.03], "O27": [8.35, 9.03, 6.47], "O28": [0.64, 10.0, 6.58], "O29": [6.01, 10.56, 2.42], "O30": [3.5, 0.93, 7.66], "O31": [9.66, 4.08, 8.82], "O32": [0.9, 4.98, 6.38], "O33": [2.56, 6.31, 10.87], "O34": [4.18, 6.16, 2.51], "O35": [1.37, 2.35, 0.89], "O36": [4.38, 1.67, 1.07], "O37": [5.25, 1.43, 9.38], "O38": [9.12, 7.21, 8.45], "O39": [0.69, 5.95, 9.11], "O40": [3.6, 5.98, 8.48], "O41": [7.16, 1.04, 0.64], "O42": [3.0, 0.09, 2.86], "O43": [9.89, 7.13, 0.0], "O44": [0.43, 8.78, 4.14], "O45": [6.05, 5.76, 4.3], "O46": [0.76, 10.27, 1.14], "O47": [2.78, 3.23, 9.5], "O48": [1.81, 7.35, 7.38], "O49": [5.58, 9.85, 10.35], "O50": [8.08, 4.43, 4.51], "O51": [7.53, 10.13, 8.44], "O52": [6.28, 7.63, 9.26], "O53": [3.29, 3.84, 7.0], "O54": [4.33, 6.8, 6.23], "O55": [10.52, 4.6, 0.42], "O56": [8.95, 1.49, 7.19], "O57": [2.75, 0.55, 10.2], "O58": [6.61, 8.27, 1.22], "O59": [4.0, 8.55, 0.94], "O60": [9.91, 2.73, 2.27], "O61": [2.97, 8.24, 3.13], "O62": [1.12, 8.0, 1.58], "O63": [0.93, 8.61, 9.83], "O64": [8.27, 8.79, 3.0], "O65": [1.73, 1.91, 5.9], "O66": [6.5, 4.29, 7.0], "O67": [9.08, 0.44, 2.24], "O68": [4.9, 9.3, 7.54], "O69": [9.97, 2.68, 5.0], "O70": [6.81, 3.5, 1.24], "O71": [4.1, 1.34, 4.84], "O72": [-0.13, 4.94, 3.57], "Ti73": [7.53, 0.26, 6.55], "Ti74": [-0.62, 4.42, 5.19], "Ti75": [2.81, 5.58, 6.51], "Ti76": [0.62, 4.04, 2.14], "Ti77": [2.39, 1.54, 4.17], "Ti78": [2.83, 2.16, 11.14], "Ti79": [10.36, 1.41, 0.96], "Ti80": [6.63, 4.93, 0.08], "Ti81": [4.56, 0.14, 6.1], "Ti82": [7.0, 7.32, 3.13], "Ti83": [5.91, 1.85, 1.92], "Ti84": [4.88, 7.5, 7.9], "Ti85": [9.0, 1.65, 3.63], "Ti86": [9.2, 8.66, 4.8], "Ti87": [9.77, 5.48, 10.18], "Ti88": [9.52, 2.36, 8.8], "Ti89": [4.16, 10.36, 9.14], "Ti90": [1.58, 8.54, 5.8], "Ti91": [3.72, 4.79, 10.17], "Ti92": [6.8, 0.66, 9.95], "Ti93": [6.84, 4.29, 3.14], "Ti94": [7.78, 9.87, 1.47], "Ti95": [1.46, 9.57, 2.8], "Ti96": [2.67, 6.98, 1.54], "Ti97": [10.57, 8.75, 0.02], "Ti98": [10.46, 6.39, 7.28], "Ti99": [7.19, 5.58, 5.88], "Ti100": [4.5, 9.42, 2.48], "Ti101": [0.01, 1.09, 6.36], "Ti102": [2.07, 7.3, 9.3], "Ti103": [7.72, 8.19, 8.07], "Ti104": [3.97, 6.92, 4.31], "Ti105": [6.11, 2.94, 8.19], "Ti106": [3.55, 4.41, 2.94], "Ti107": [5.35, 7.99, 10.91], "Ni108": [2.43, 2.4, 7.66]}}, "gap_in_hse06_ev": 4.22, "gap_in_r2scan_ev": 2.98, "levels": [{"charges": "+1/0", "above_valence_edge_in_hse06_ev": 1.06, "below_conduction_edge_in_hse06_ev": 3.16, "above_valence_edge_in_r2scan_ev": 0.76}, {"charges": "0/−1", "above_valence_edge_in_hse06_ev": 1.85, "below_conduction_edge_in_hse06_ev": 2.37, "above_valence_edge_in_r2scan_ev": 0.63}, {"charges": "−1/−2", "above_valence_edge_in_hse06_ev": 1.45, "below_conduction_edge_in_hse06_ev": 2.77, "above_valence_edge_in_r2scan_ev": 1.08}, {"charges": "−2/−3", "above_valence_edge_in_hse06_ev": 3.54, "below_conduction_edge_in_hse06_ev": 0.68, "above_valence_edge_in_r2scan_ev": 2.91, "notes_on_hse06": ["Here a carrier lies mainly on the film's atoms beyond the defect's first neighbours at charge −3, in a trap that the film has anyway or that the defect made."]}, {"charges": "0/−2", "above_valence_edge_in_hse06_ev": 1.65, "below_conduction_edge_in_hse06_ev": 2.57, "above_valence_edge_in_r2scan_ev": 0.85}], "vertical_levels": [{"from_charge": "+1", "to_charge": "0", "above_valence_edge_in_hse06_ev": 2.1, "below_conduction_edge_in_hse06_ev": 2.11}, {"from_charge": "0", "to_charge": "+1", "above_valence_edge_in_hse06_ev": 0.11, "below_conduction_edge_in_hse06_ev": 4.11}, {"from_charge": "−1", "to_charge": "−2", "above_valence_edge_in_hse06_ev": 2.55, "below_conduction_edge_in_hse06_ev": 1.66}, {"from_charge": "−2", "to_charge": "−1", "above_valence_edge_in_hse06_ev": 0.4, "below_conduction_edge_in_hse06_ev": 3.82}], "states_in_hse06": [{"charge": "+1", "unpaired_electrons": 1, "carriers": "on or beside the defect", "lowest_of_the_charges_tried_at_fermi_levels": "below 1.06 eV", "formation_energy_in_r2scan_ev": 7.91, "correction_included_in_hse06_ev": 0.01, "bonds_of_the_added_Ni": "O at 1.89, O at 1.91, O at 1.97, O at 1.98, O at 1.99 Å", "new_bonds_between_anions": ["O40–O53 at 1.36 Å"], "atoms_with_most_spin": [{"atom": "Ni108", "spin": 1.39}, {"atom": "O53", "spin": -0.29, "from_the_added_atom_angstrom": 1.9, "bonds": "O at 1.36, Ni at 1.91, Ti at 2.21 Å"}, {"atom": "O40", "spin": -0.21, "from_the_added_atom_angstrom": 2.7, "bonds": "O at 1.36, Ti at 2.03, Ti at 2.37 Å"}], "other_minima": [{"uncorrected_energy_over_this_in_hse06_ev": 0.17, "unpaired_electrons": 1}, {"uncorrected_energy_over_this_in_hse06_ev": 0.45, "unpaired_electrons": 3, "carriers": "some trapped elsewhere in the film"}, {"uncorrected_energy_over_this_in_hse06_ev": 0.46, "unpaired_electrons": 1, "carriers": "some trapped elsewhere in the film"}, {"uncorrected_energy_over_this_in_hse06_ev": 0.48, "unpaired_electrons": 5, "carriers": "some trapped elsewhere in the film"}, {"uncorrected_energy_over_this_in_hse06_ev": 0.86, "unpaired_electrons": 3}, {"uncorrected_energy_over_this_in_hse06_ev": 0.89, "unpaired_electrons": 5, "carriers": "some trapped elsewhere in the film"}, {"uncorrected_energy_over_this_in_hse06_ev": 0.99, "unpaired_electrons": 3, "carriers": "some trapped elsewhere in the film"}, {"uncorrected_energy_over_this_in_hse06_ev": 1.0, "unpaired_electrons": 1}, {"uncorrected_energy_over_this_in_hse06_ev": 2.83, "unpaired_electrons": 5, "carriers": "some trapped elsewhere in the film"}], "unpaired_electrons_tried_in_either_method": [1, 3, 5], "starts": {"HSE06": 11, "r²SCAN": 22}, "largest_force_ev_per_angstrom": 0.041, "relaxed_positions_of_atoms_that_moved_over_0.15_angstrom": {"O2": [3.86, 7.42, 9.2], "O3": [0.68, 1.78, 8.2], "O6": [6.11, 10.15, 5.69], "O9": [8.7, 0.23, 4.9], "O13": [6.73, 7.23, 6.89], "O18": [6.42, 1.82, 6.92], "O30": [3.5, 1.04, 7.56], "O37": [5.25, 1.57, 9.28], "O40": [3.35, 5.08, 8.01], "O43": [10.04, 7.1, -0.09], "O49": [5.4, 9.88, 10.18], "O53": [3.58, 3.96, 7.26], "O59": [3.96, 8.51, 0.79], "O63": [1.08, 8.61, 9.89], "O65": [1.74, 2.16, 5.96], "O66": [6.5, 4.51, 7.07], "O68": [4.6, 9.36, 7.67], "Ti75": [2.62, 5.64, 6.2], "Ti81": [4.27, 0.09, 6.11], "Ti84": [4.99, 7.63, 7.75], "Ti89": [4.11, 10.71, 9.03], "Ti91": [3.75, 4.73, 10.32], "Ti101": [0.13, 1.19, 6.52], "Ti105": [6.24, 3.04, 8.18], "Ni108": [2.32, 2.62, 7.78]}}, {"charge": "0", "unpaired_electrons": 2, "carriers": "on or beside the defect", "lowest_of_the_charges_tried_at_fermi_levels": "above 1.06 eV and below 1.65 eV", "formation_energy_in_r2scan_ev": 8.67, "bonds_of_the_added_Ni": "O at 1.96, O at 1.98, O at 2.02, O at 2.04, O at 2.08 Å", "new_bonds_between_anions": ["O40–O53 at 1.44 Å"], "atoms_with_most_spin": [{"atom": "Ni108", "spin": 1.76}], "other_minima": [{"uncorrected_energy_over_this_in_hse06_ev": 0.54, "unpaired_electrons": 2, "carriers": "some trapped elsewhere in the film"}, {"uncorrected_energy_over_this_in_hse06_ev": 0.67, "unpaired_electrons": 4}, {"uncorrected_energy_over_this_in_hse06_ev": 0.67, "unpaired_electrons": 2}, {"uncorrected_energy_over_this_in_hse06_ev": 1.63, "unpaired_electrons": 0}], "unpaired_electrons_tried_in_either_method": [0, 2, 4], "starts": {"HSE06": 6, "r²SCAN": 33}, "largest_force_ev_per_angstrom": 0.018, "relaxed_positions_of_atoms_that_moved_over_0.15_angstrom": {"O2": [3.83, 7.64, 9.28], "O3": [0.65, 1.82, 8.19], "O6": [6.13, 10.17, 5.63], "O9": [8.71, 0.22, 4.9], "O13": [6.7, 7.21, 6.9], "O18": [6.38, 1.81, 6.93], "O33": [2.5, 6.18, 10.85], "O37": [5.24, 1.55, 9.29], "O40": [3.45, 5.27, 8.17], "O47": [2.79, 3.22, 9.67], "O49": [5.42, 9.87, 10.19], "O53": [3.6, 4.16, 7.26], "O58": [6.47, 8.36, 1.2], "O59": [3.93, 8.5, 0.81], "O66": [6.55, 4.49, 7.09], "O68": [4.68, 9.34, 7.62], "Ti75": [2.66, 5.66, 6.35], "Ti81": [4.29, 0.1, 6.07], "Ti84": [4.96, 7.6, 7.78], "Ti89": [4.13, 10.67, 9.01], "Ti91": [3.73, 4.7, 10.33], "Ti101": [0.14, 1.19, 6.55], "Ti102": [1.95, 7.21, 9.33], "Ni108": [2.39, 2.62, 7.76]}}, {"charge": "−1", "unpaired_electrons": 3, "carriers": "on or beside the defect", "formation_energy_in_r2scan_ev": 9.3, "correction_included_in_hse06_ev": 0.07, "bonds_of_the_added_Ni": "O at 1.81, O at 1.85, O at 1.86, O at 2.02, O at 2.09 Å", "atoms_with_most_spin": [{"atom": "Ni108", "spin": 2.13}, {"atom": "O53", "spin": 0.22, "from_the_added_atom_angstrom": 1.8, "bonds": "Ti at 1.76, Ni at 1.81 Å"}, {"atom": "O3", "spin": 0.19, "from_the_added_atom_angstrom": 1.9, "bonds": "Ni at 1.85, Ti at 1.95, Ti at 1.95 Å"}, {"atom": "O30", "spin": 0.19, "from_the_added_atom_angstrom": 1.9, "bonds": "Ni at 1.86, Ti at 1.93, Ti at 1.97 Å"}], "other_minima": [{"uncorrected_energy_over_this_in_hse06_ev": 0.05, "unpaired_electrons": 1}, {"uncorrected_energy_over_this_in_hse06_ev": 1.82, "unpaired_electrons": 3, "carriers": "some trapped elsewhere in the film"}, {"uncorrected_energy_over_this_in_hse06_ev": 1.82, "unpaired_electrons": 1, "carriers": "some trapped elsewhere in the film"}], "unpaired_electrons_tried_in_either_method": [1, 3], "starts": {"HSE06": 6, "r²SCAN": 19}, "largest_force_ev_per_angstrom": 0.027, "relaxed_positions_of_atoms_that_moved_over_0.15_angstrom": {"O6": [6.17, 10.2, 5.55], "O18": [6.41, 1.77, 6.92], "O56": [9.06, 1.4, 7.27], "Ti81": [4.32, -0.01, 6.09]}}, {"charge": "−2", "unpaired_electrons": 2, "carriers": "on or beside the defect", "lowest_of_the_charges_tried_at_fermi_levels": "above 1.65 eV and below 3.54 eV", "formation_energy_in_r2scan_ev": 10.37, "correction_included_in_hse06_ev": 0.21, "bonds_of_the_added_Ni": "O at 1.94, O at 1.99, O at 1.99, O at 2.05, O at 2.09 Å", "atoms_with_most_spin": [{"atom": "Ni108", "spin": 1.75}], "unpaired_electrons_tried_in_either_method": [0, 2], "starts": {"HSE06": 2, "r²SCAN": 14}, "largest_force_ev_per_angstrom": 0.037, "relaxed_positions_of_atoms_that_moved_over_0.15_angstrom": {"O3": [0.63, 1.77, 8.19], "O6": [6.16, 10.17, 5.55], "O9": [8.73, 0.22, 4.9], "O18": [6.32, 1.74, 6.9], "O30": [3.45, 0.75, 7.63], "O48": [1.68, 7.45, 7.43], "O53": [3.58, 3.85, 7.0], "O72": [-0.03, 4.84, 3.66], "Ti75": [2.92, 5.34, 6.52], "Ti81": [4.3, -0.02, 6.11], "Ti90": [1.45, 8.45, 5.79], "Ti101": [0.11, 1.15, 6.53]}}, {"charge": "−3", "unpaired_electrons": 1, "carriers": "some trapped elsewhere in the film", "lowest_of_the_charges_tried_at_fermi_levels": "above 3.54 eV", "formation_energy_in_r2scan_ev": 13.28, "correction_included_in_hse06_ev": 0.34, "bonds_of_the_added_Ni": "O at 1.99, O at 2.00, O at 2.01, O at 2.05, O at 2.06 Å", "atoms_with_most_spin": [{"atom": "Ni108", "spin": 1.74}, {"atom": "Ti75", "spin": -0.85, "from_the_added_atom_angstrom": 3.2, "bonds": "O at 2.02, O at 2.02, O at 2.03, O at 2.13, O at 2.18, O at 2.20 Å"}], "other_minima": [{"uncorrected_energy_over_this_in_hse06_ev": 0.0, "unpaired_electrons": 3}, {"uncorrected_energy_over_this_in_hse06_ev": 0.19, "unpaired_electrons": 3}, {"uncorrected_energy_over_this_in_hse06_ev": 0.19, "unpaired_electrons": 1}], "unpaired_electrons_tried_in_either_method": [1, 3], "starts": {"HSE06": 6, "r²SCAN": 13}, "largest_force_ev_per_angstrom": 0.024, "relaxed_positions_of_atoms_that_moved_over_0.15_angstrom": {"O6": [6.16, 10.11, 5.51], "O9": [8.7, 0.23, 4.89], "O30": [3.4, 0.71, 7.66], "O37": [5.1, 1.45, 9.3], "O48": [1.63, 7.57, 7.49], "O53": [3.96, 3.61, 7.21], "O72": [0.0, 4.85, 3.67], "Ti75": [2.94, 5.34, 6.48], "Ti81": [4.37, 0.05, 6.14], "Ti88": [9.38, 2.31, 8.86], "Ti92": [6.69, 0.81, 9.83], "Ti101": [0.1, 1.2, 6.56], "Ti105": [5.59, 3.11, 7.84]}}]}